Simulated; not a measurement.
{"material": "amorphous B₆₀Si₄₀ oxynitride with 15% N", "nominal_atomic_percent": {"B": 23.24, "N": 9.19, "O": 52.07, "Si": 15.5}, "how_its_cells_were_made": "The learned potential PET-MAD-S 1.6 cooled 6 melts of about 98 atoms (starting temperature 4000 to 4500 K) at 110 to 120 K/ps, with its pressure corrected to DFT's, to 45% of their starting temperature, and then to 300 K in a few ps. VASP, in r²SCAN+rVV10 without spin, then relaxed each glass's atoms and volume at 0 K. Springs kept the hot anions from pairing. So fast a quench leaves more disorder than a real glass has, and the composition may really crystallise or unmix.", "caution": "Some of these results are doubtful; see the notes after them.", "cell": "Number 5 of 6. One cell's values scatter about the glass's.", "atoms_in_the_cell": {"B": 23, "N": 9, "O": 51, "Si": 15}, "structure": {"method": "A learned potential's quench, last relaxed in r²SCAN+rVV10 by our DFT code.", "cubic_cell_side_angstrom": 11.068, "positions_angstrom": {"B": [[0.39, 2.65, 1.14], [4.27, 5.17, 2.67], [3.68, 2.41, 6.04], [10.95, 1.3, 10.26], [5.28, 6.71, 3.04], [1.1, 9.21, 7.83], [1.31, 8.92, 2.06], [5.75, 7.9, 9.37], [2.78, 7.46, 2.93], [2.83, 4.85, 9.91], [5.82, 9.83, 0.1], [8.58, 6.91, 0.74], [10.89, 5.98, 6.51], [4.55, 7.62, 7.29], [8.88, 0.81, 9.33], [7.58, 10.69, 8.19], [10.71, 1.09, 7.85], [0.44, 0.12, 3.09], [7.52, 9.32, 6.1], [11.02, 4.95, 4.44], [6.3, 0.5, 6.36], [1.03, 6.99, 4.65], [1.81, 0.3, 8.95]], "N": [[7.34, 10.49, 6.88], [7.79, 11.0, 9.44], [0.0, 8.52, 1.76], [9.69, 6.06, 1.22], [1.99, 7.93, 4.12], [3.82, 6.53, 2.96], [0.06, 7.19, 5.72], [5.68, 5.32, 2.94], [0.51, 0.95, 9.0]], "O": [[8.04, 4.23, 2.12], [1.51, 7.95, 8.18], [3.65, 4.12, 2.17], [1.85, 10.49, 5.47], [5.91, 7.9, 3.05], [2.42, 2.05, 5.64], [3.67, 1.92, 0.73], [6.68, 0.93, 5.01], [6.17, 6.59, 9.37], [5.08, 8.41, 8.29], [5.96, 4.12, 8.17], [0.11, 1.13, 6.56], [10.81, 6.03, 7.89], [6.47, 9.78, 1.31], [7.33, 7.06, 1.2], [4.96, 10.83, 10.89], [4.13, 8.26, 6.16], [3.89, 2.66, 7.36], [5.12, 2.07, 9.61], [8.66, 8.53, 6.15], [7.07, 3.68, 4.67], [5.97, 8.68, 10.44], [0.65, 1.62, 0.28], [10.31, 3.37, 1.12], [6.33, 1.64, 7.26], [4.01, 9.74, 4.13], [1.44, 2.96, 1.97], [10.34, 10.93, 2.48], [6.04, 2.58, 2.86], [1.93, 10.21, 8.22], [9.16, 7.91, 11.02], [2.01, 5.47, 9.01], [8.43, 8.89, 2.73], [4.49, 6.26, 7.42], [10.8, 4.82, 5.8], [1.53, 10.17, 2.86], [2.45, 8.21, 1.79], [10.98, 9.44, 7.14], [4.62, 2.6, 5.08], [0.67, 1.09, 3.97], [2.87, 0.73, 9.64], [0.55, 7.06, 10.41], [4.17, 5.0, 9.81], [1.0, 5.76, 4.02], [10.41, 9.33, 4.4], [9.61, 1.25, 10.42], [10.19, 4.42, 3.52], [2.32, 4.09, 10.92], [6.48, 8.96, 5.28], [9.38, 1.22, 8.07], [4.98, 10.9, 6.3]], "Si": [[5.23, 5.46, 8.66], [2.82, 3.23, 1.15], [6.78, 4.04, 3.08], [7.02, 8.44, 2.02], [6.11, 2.33, 4.5], [0.92, 6.62, 8.87], [10.26, 8.65, 5.9], [4.18, 1.11, 10.49], [4.95, 9.52, 5.49], [10.6, 7.35, 0.54], [5.37, 2.59, 8.09], [9.93, 9.37, 2.83], [9.61, 4.53, 2.01], [1.28, 0.97, 5.49], [2.43, 9.56, 4.31]]}}, "density": {"method": "The volume that VASP's r²SCAN+rVV10 gave after the learned potential's quench.", "known_error": "It was 4% from the measured density (root mean square) in 45 oxide glasses and dense films.", "g_per_cm3": 1.97}, "thermal_conductivity": {"method": "Calculated by the harmonic theory of Allen and Feldman, in r²SCAN+rVV10 without spin, by our plane-wave PAW DFT code. That relaxed the cell's atoms again at its volume, to 0.003 eV/Å, and found its force constants by perturbation theory, at 500 eV and Γ. They were interpolated to 4×4×4 wavevectors, with the long-ranged forces of the Born charges. A mode's diffusivity sums its couplings to the others by the heat flux, and we gave that sum's delta function a Gaussian's standard deviation of 2 meV, which is four spacings of the lower half of the modes. The modes have Bose–Einstein statistics, and the structure is frozen at every temperature. Anharmonicity, the long free paths of sound waves, any electrons' heat and a film's interfaces are left out.", "known_error": "It usually reads low, and it failed its check on films. For about 55 bulk oxide glasses at room temperature, it gave a median 0.8 of the measured value, and 0.65 to 1.1 for eight in ten. About a quarter of those were measured as diffusivities, which we multiplied by our own heat capacities. For 19 oxide and nitride films the median was 0.8 too, but that range was 0.5 to 1.6, and it predicted the changes between one laboratory's films no better than assuming none. In–Zn and In–Ga–Zn oxides read 0.45 to 0.75, and no oxide of Hf or Zr could be checked. Other temperatures are nearly unchecked, and the cold values can be much lower still, as Si₃N₄'s was at 100 K.", "cautions": ["Some of these results are doubtful; see the notes after them."], "at_300_k_w_per_m_k": 0.697, "along_x_y_and_z_at_300_k_w_per_m_k": [0.699, 0.74, 0.652], "by_temperature_w_per_m_k": {"100 K": 0.346, "150 K": 0.472, "200 K": 0.566, "250 K": 0.639, "300 K": 0.697, "400 K": 0.782, "500 K": 0.841, "600 K": 0.882}, "notes_on_the_results": {"cautions": ["In this cell, some interpolated modes away from Γ are imaginary, and are left out."]}}, "dielectric_response": {"method": "Perturbation theory in r²SCAN+rVV10 by our DFT code, on a shifted 2×2×2 mesh, with the ions' part from the harmonic modes at Γ. One soft mode can dominate that part in a cell.", "known_error": "These weren't themselves checked against measurements. In 356 oxide cells both constants were a median 2% above those of a method in VASP, whose static constant erred by about 25% against measured oxides. That one was 1.6 to 1.8 times too high for five of nine films with much La or Zr, and only 0.4 to 0.6 of the four highest measured constants, those of Nb₂O₅, SrTa₂O₆, LaLuO₃ and a bismuth borate.", "electronic_dielectric_constant": 2.24, "static_dielectric_constant": 3.71, "mean_born_charges_e": {"B": 2.09, "N": -1.79, "O": -1.57, "Si": 3.21}}, "notes_on_the_results": {"caution": ["In this cell, as last relaxed in r²SCAN+rVV10 by our DFT code, boron has only two neighbours within 2 Å at 1 of 23 sites. The learned potential's fast quench often leaves such atoms, which a real glass needn't have. In r²SCAN+rVV10, cells with them typically have a harmonic mode at 1,800 to 2,100 cm⁻¹, which cells without them lack."]}, "run_times": ["r²SCAN+rVV10 relaxation, perturbation theory with a field and Allen–Feldman sums in our DFT code (98 atoms): 419 s on 16 vCPUs (Intel Xeon)."]}